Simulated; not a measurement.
{"formula": "Nb6MnRu", "space_group": "I4/mmm", "property": "magnetic moments under pressure", "method": {"name": "r²SCAN, from cells of slightly less and more volume with the shape and atoms relaxed, at 0 K", "program": "dft", "known_error": "In our tests of r²SCAN on three strongly magnetic metals, the net moment's fall with pressure was within 12% of the measured one in two of them, but three times too small in YFe₂, and in 29 crystals whose d ln m/d ln V was 1 or more, another meta-GGA found no magnetic order in half, and typically differed by a factor of two in the rest."}, "notes": ["The remaining notes are on the crystal's structure and ground state.", "r²SCAN can give a metal moments that are too large, or that the real one lacks, and can choose the wrong order."], "values": {"log_moment_slope_with_log_volume": 2.6, "hydrostatic_bulk_modulus_GPa": 173}, "structure": {"cell": {"a": 4.571, "c": 12.876}, "sites": [["Nb", "4e", 0, 0, 0.2468], ["Nb", "8g", 0, 0.5, 0.1219], ["Mn", "2a", 0, 0, 0], ["Ru", "2b", 0, 0, 0.5]], "relaxed_in": "r²SCAN", "starting_structure": "a calculated one from the Alexandria database"}, "ground_state": {"method": "r²SCAN", "program": "dft", "energy_above_hull_meV_per_atom": 55, "magnetic_order": "antiferromagnetic"}, "notes_on_the_results": {"notes": ["With 2% less and more volume (steps of 0.02 in ln V), and the shape and atoms relaxed, in the same magnetic order, the pressure changes by +3.58 and −3.35 GPa, which is a bulk modulus of 173 GPa. Each 1% of volume changes a by 0.35% and c by 0.30%.", "The integral of the spin density's size, which is 0.64 μB per atom, changes by −5.48% when squeezed and by +4.91% when stretched, so d ln m/d ln V is 2.60."]}, "run_times": {"this_property": ["r²SCAN relaxation in a fixed cell, 5 runs (16 atoms, 324 k-points, spin-polarised): from 22 s (2 steps) to 79 s (3 steps) on 16 vCPUs, summing to 3.6 min."]}}